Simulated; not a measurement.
{"series": "Knocking atoms off fluorinated monoclinic ZrO₂(001), with 7.5 bridging F per nm², along the normal", "what_changes": "the kicked atoms", "about": "These values are gathered from the members' own records, and the series may have further members that aren't given here. A pair of members is compared in the methods that have both. The methods disagree on it if two put it in opposite orders, each by more than any stated margin, and it's otherwise too close to tell if one is within that margin. Signs are counted likewise. A percentage is null where the mean size is within the margin. Agreement between methods doesn't show that they're right.", "quantities": [{"quantity": "the least kick that takes it off, in eV", "methods_and_checks": ["Molecular dynamics in r²SCAN in VASP, on few k-points, with each threshold found to within 3%. Where surfaces are compared, each has one site, chosen for its few bonds to the host, and beside a foreign atom if any is. It needn't be the easiest site. A group's atoms all get the same velocity, and the threshold for a recoil of just one of them could be quite different. A sample was searched again in other functionals. Three thresholds in r²SCAN were checked against electron-beam damage. A threshold's largest part is the energy to free an atom, which was checked by 24 elements' cohesive energies, without zero-point or spin–orbit terms. In r²SCAN those are a mean of 0.36 eV (6%) off, and the differences between elements 0.51 eV (25%), of which 94% have the right sign. The three thresholds meet the marks that were set beforehand, and those differences miss theirs, of 20%. Neither check has a surface of this sort, so it's unchecked."], "members": [{"member": "F from atom 100, with 2 bonds to Zr", "note": "Its own record lists doubts.", "r²SCAN": 8.03}, {"member": "O from atom 80, with 3 bonds to Zr", "r²SCAN": 11.9}, {"member": "O from atom 96, with 2 bonds to Zr", "r²SCAN": 10.1}, {"member": "Zr from atom 88, with 6 bonds to F and O", "note": "ZrF₂O leaves. Its own record lists doubts.", "r²SCAN": 13.6}, {"member": "ZrF from atom 88, with 6 bonds to F, O and Zr", "note": "ZrF₂O leaves. Its own record lists doubts.", "r²SCAN": 12.0}, {"member": "ZrF₂ from atom 88, with 6 bonds to O and Zr", "note": "ZrF₂O leaves. After a weaker kick it comes back while moving fast sideways, and might then bounce off. Its own record lists doubts.", "r²SCAN": 13.4}]}, {"quantity": "the frozen removal energy, in eV", "methods_and_checks": ["In VASP, on few k-points. The energy to take the kicked atoms far away with every atom frozen, theirs and the slab's, as single points on the r²SCAN structure. The slab and the free atoms are each neutral, and each the lowest that a few starting spins led to. The other methods start from r²SCAN's electronic states, and only rVV10 has long-range dispersion. Nothing relaxes, so it's more than a desorption energy. It can't be measured."], "members": [{"member": "F from atom 100, with 2 bonds to Zr", "note": "Its own record lists doubts.", "r²SCAN": 7.03, "r²SCAN+rVV10": 7.11, "PBEsol": 7.3, "RPBE": 6.52, "HSE06": 6.83}, {"member": "O from atom 80, with 3 bonds to Zr", "r²SCAN": 9.64, "r²SCAN+rVV10": 9.74, "PBEsol": 9.93, "RPBE": 8.91, "HSE06": 9.33}, {"member": "O from atom 96, with 2 bonds to Zr", "r²SCAN": 9.35, "r²SCAN+rVV10": 9.43, "PBEsol": 9.79, "RPBE": 8.84, "HSE06": 9.09}, {"member": "Zr from atom 88, with 6 bonds to F and O", "note": "Its own record lists doubts.", "r²SCAN": 24.42, "r²SCAN+rVV10": 24.74, "PBEsol": 24.93, "RPBE": 22.45, "HSE06": 25.0}, {"member": "ZrF from atom 88, with 6 bonds to F, O and Zr", "note": "Its own record lists doubts.", "r²SCAN": 19.84, "r²SCAN+rVV10": 20.24, "PBEsol": 20.19, "RPBE": 17.72, "HSE06": 19.95}, {"member": "ZrF₂ from atom 88, with 6 bonds to O and Zr", "note": "Its own record lists doubts.", "r²SCAN": 16.88, "r²SCAN+rVV10": 17.35, "PBEsol": 16.98, "RPBE": 14.48, "HSE06": 16.78}], "agreement": {"margin": 0.1, "all methods": {"on_each_member's_sign": {"agree": 6, "disagree": 0}, "on_each_pair's_order": {"agree": 14, "disagree": 0, "too_close_to_tell": 1}}, "r²SCAN+rVV10 against r²SCAN": {"on_each_member's_sign": {"agree": 6, "disagree": 0}, "on_each_pair's_order": {"agree": 15, "disagree": 0}, "mean_difference": 0.242, "mean_absolute_difference_as_percent_of_the_mean_size": 1.7, "mean_absolute_difference_in_changes_between_members_as_percent_of_their_mean_size": 2.5}, "PBEsol against r²SCAN": {"on_each_member's_sign": {"agree": 6, "disagree": 0}, "on_each_pair's_order": {"agree": 15, "disagree": 0}, "mean_difference": 0.327, "mean_absolute_difference_as_percent_of_the_mean_size": 2.2, "mean_absolute_difference_in_changes_between_members_as_percent_of_their_mean_size": 2.1}, "RPBE against r²SCAN": {"on_each_member's_sign": {"agree": 6, "disagree": 0}, "on_each_pair's_order": {"agree": 14, "disagree": 0, "too_close_to_tell": 1}, "mean_difference": -1.37, "mean_absolute_difference_as_percent_of_the_mean_size": 9.5, "mean_absolute_difference_in_changes_between_members_as_percent_of_their_mean_size": 12.4}, "HSE06 against r²SCAN": {"on_each_member's_sign": {"agree": 6, "disagree": 0}, "on_each_pair's_order": {"agree": 15, "disagree": 0}, "mean_difference": -0.03, "mean_absolute_difference_as_percent_of_the_mean_size": 1.8, "mean_absolute_difference_in_changes_between_members_as_percent_of_their_mean_size": 4.5}}}]}